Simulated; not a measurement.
{"formula": "LaY2ScS6", "space_group": "R3", "property": "electric field gradients and quadrupole couplings", "method": {"name": "r²SCAN+rVV10", "program": "dft", "known_error": "In our tests on 74 crystals, 83 quadrupole couplings of various elements lay typically 10% from the measured ones, and within 25% four times in five, though small ones can be far off."}, "notes": ["The gradients are for atoms at rest. Vzz is the tensor's principal value of largest size. A coupling is the size of eQVzz/h, for the isotope's tabulated quadrupole moment Q (Stone, IAEA, INDC(NDS)-0833, 2021). A site's number counts its element's sites in the structure's order.", "The remaining notes are on the crystal's structure and ground state.", "The gap in r²SCAN+rVV10 is typically 20 to 30% too narrow, by our tests."], "values": {"sites": {"La": {"Vzz_1e21_V_per_m2": 6.66, "asymmetry": 0.0, "isotope": "139La", "quadrupole_coupling_size_MHz": 33.2, "highest_NQR_line_MHz": 7.11}, "Y1": {"Vzz_1e21_V_per_m2": 0.88, "asymmetry": 0.0}, "Y2": {"Vzz_1e21_V_per_m2": 1.47, "asymmetry": 0.0}, "Sc": {"Vzz_1e21_V_per_m2": -0.136, "asymmetry": 0.0, "Vzz_axis": "along c", "isotope": "45Sc", "quadrupole_coupling_size_MHz": 0.723, "highest_NQR_line_MHz": 0.155}, "S1": {"Vzz_1e21_V_per_m2": -1.94, "asymmetry": 0.79, "isotope": "33S", "quadrupole_coupling_size_MHz": 3.25, "highest_NQR_line_MHz": 1.79}, "S2": {"Vzz_1e21_V_per_m2": -2.21, "asymmetry": 0.23, "isotope": "33S", "quadrupole_coupling_size_MHz": 3.71, "highest_NQR_line_MHz": 1.87}}}, "structure": {"cell": {"a": 6.886, "c": 18.287}, "sites": [["La", "3a", 0, 0, 0], ["Y", "3a", 0, 0, 0.2064], ["Y", "3a", 0, 0, 0.7155], ["Sc", "3a", 0, 0, 0.5141], ["S", "9b", 0.0107, 0.362, 0.7784], ["S", "9b", 0.0606, 0.6923, 0.2758]], "relaxed_in": "r²SCAN+rVV10", "starting_structure": "a calculated one from the Alexandria database"}, "ground_state": {"method": "r²SCAN+rVV10", "program": "dft", "energy_above_hull_meV_per_atom": 95, "magnetic_order": "none"}, "run_times": {"this_property": ["r²SCAN+rVV10 single point with electric field gradients (10 atoms, 196 k-points): 31 s on 4 vCPUs (AMD EPYC)."]}}